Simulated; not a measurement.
{"formula": "Zr2NiZn3", "space_group": "P6_3/mmc", "property": "orbital make-up of the electronic states", "method": {"name": "r²SCAN, with Löwdin's projections of the states", "program": "our DFT code", "known_error": "In our tests on 61 crystals, our DFT code and VASP agreed within 0.05 eV on a centre and 1 point on a share nine times in ten, but another choice of orbitals often changes a share by 10 to 60% of itself, and typically moves a centre by 0.1 eV, or by 0.3 for an early metal's d and 0.7 for a metal's p."}, "notes": ["Our DFT code projects the states on free atoms' orbitals, made orthogonal by Löwdin's method, and our own script averages over energy, so counts and shares are approximate.", "A shell's centre is the mean energy of the middle 80% of its filled states, over all its element's atoms, and its marks are the means around their 10% and 90% points. Its count includes its share of the bonds, so a formally empty shell has one too.", "In our tests against measurement (in arXiv:1505.05245 and arXiv:2007.11150), r²SCAN put the d states of Zn and Cd 1.6 to 3.2 eV too high.", "Energies are from the Fermi level, and states are counted down to −12 eV, or −17 for Zr 4d and Zn 3d. A shell may have gaps between its marks, so its centre is a mean and needn't be a level. Weight in a distant band can pull a mark far out, and the centre too.", "Densities of states are of both spins, and are converged to about 5%, except beside narrow peaks and in dips. Those at the Fermi level are averaged over about 0.1 eV, so beside a steep edge they take in its tail.", "The rest of the states lies in shells that aren't named, such as most elements' outer s, or in no orbital, as between the atoms. Most metals' empty p shells aren't projected on, so their neighbours' counts and shares take in part of that weight.", "The remaining notes are on the crystal's structure and ground state.", "r²SCAN can give a metal moments that are too large, or that the real one lacks, and can choose the wrong order."], "values": {"filled_shells": {"Zr 4d": {"electrons_per_atom": 3.4, "centre_eV": -1.66, "lower_mark_eV": -5.1, "upper_mark_eV": -0.2}, "Ni 3d": {"electrons_per_atom": 8.9, "centre_eV": -1.84, "lower_mark_eV": -2.7, "upper_mark_eV": -0.9}, "Zn 3d": {"electrons_per_atom": 9.9, "centre_eV": -7.28, "lower_mark_eV": -7.8, "upper_mark_eV": -6.9}}, "states_at_the_fermi_level_per_eV_per_atom": 0.76, "mean_states_per_eV_per_atom_in_ranges_from_the_fermi_level": {"−1.5 to 0 eV": 0.83, "−0.3 to 0 eV": 0.79, "0 to 0.3 eV": 0.61, "0 to 1.5 eV": 0.57}, "shares_at_the_fermi_level_percent": {"Zr 4d": 59, "Ni 3d": 17, "Zn 3d": 1, "the rest": 22}, "states_at_the_fermi_level_per_eV_per_atom_of_its_element": {"Zr 4d": 1.36, "Ni 3d": 0.79, "Zn 3d": 0.018}}, "structure": {"cell": {"a": 5.135, "c": 8.311}, "sites": [["Zr", "4f", "1/3", "2/3", 0.0591], ["Ni", "2a", 0, 0, 0], ["Zn", "6h", 0.8344, 0.6688, 0.25]], "relaxed_in": "r²SCAN", "starting_structure": "a calculated one from the Alexandria database"}, "ground_state": {"method": "r²SCAN", "program": "our DFT code", "energy_above_hull_meV_per_atom": 59, "magnetic_order": "ferromagnetic"}, "notes_on_the_results": {"notes": ["Within 1.5 eV of the Fermi level the density of states, per eV and atom and averaged over about 0.1 eV, is highest (1.13) at the lower end of that range. Within 1.5 eV of the Fermi level it is lowest (0.32) at +1.35 eV."]}, "run_times": {"this_property": ["Our DFT code, r²SCAN single point with density of states (12 atoms, 320 k-points, 1,800-point k-mesh for the density of states, spin-polarised): 51 s on 16 vCPUs (AMD EPYC)."]}}